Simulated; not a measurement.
{"formula": "Mn2Pd3Ag", "space_group": "P4/mmm", "property": "orbital make-up of the electronic states", "method": {"name": "r²SCAN, with Löwdin's projections of the states", "program": "our DFT code", "known_error": "In our tests on 61 crystals, our DFT code and VASP agreed within 0.05 eV on a centre and 1 point on a share nine times in ten, but another choice of orbitals often changes a share by 10 to 60% of itself, and typically moves a centre by 0.1 eV, or by 0.3 for an early metal's d and 0.7 for a metal's p."}, "notes": ["Our DFT code projects the states on free atoms' orbitals, made orthogonal by Löwdin's method, and our own script averages over energy, so counts and shares are approximate.", "A shell's centre is the mean energy of the middle 80% of its filled states, over all its element's atoms, and its marks are the means around their 10% and 90% points. Its count includes its share of the bonds, so a formally empty shell has one too.", "Energies are from the Fermi level, and states are counted down to −12 eV. A shell may have gaps between its marks, so its centre is a mean and needn't be a level. Weight in a distant band can pull a mark far out, and the centre too.", "Densities of states are of both spins, and are converged to about 5%, except beside narrow peaks and in dips. Those at the Fermi level are averaged over about 0.1 eV, so beside a steep edge they take in its tail.", "The remaining notes are on the crystal's structure and ground state.", "r²SCAN can give a metal moments that are too large, or that the real one lacks, and can choose the wrong order.", "r²SCAN's large moments on Mn made several metals' volumes over 5% too large in our tests."], "caution": "Some of these results are doubtful; see the notes after them.", "values": {"filled_shells": {"Mn 3d": {"electrons_per_atom": 5.4, "centre_eV": -3.26, "lower_mark_eV": -4.8, "upper_mark_eV": -1.4}, "Pd 4d": {"electrons_per_atom": 9.4, "centre_eV": -2.86, "lower_mark_eV": -4.8, "upper_mark_eV": -1.2}, "Ag 4d": {"electrons_per_atom": 9.9, "centre_eV": -4.28, "lower_mark_eV": -5.5, "upper_mark_eV": -2.4}}, "states_at_the_fermi_level_per_eV_per_atom": 0.25, "mean_states_per_eV_per_atom_in_ranges_from_the_fermi_level": {"−1.5 to 0 eV": 0.8, "−0.3 to 0 eV": 0.35, "0 to 0.3 eV": 0.23, "0 to 1.5 eV": 0.34}, "shares_at_the_fermi_level_percent": {"Pd 4d": 19, "Mn 3d": 19, "Ag 4d": 4, "the rest": 58}, "states_at_the_fermi_level_per_eV_per_atom_of_its_element": {"Mn 3d": 0.14, "Pd 4d": 0.093, "Ag 4d": 0.064}}, "structure": {"cell": {"a": 2.865, "c": 11.105}, "sites": [["Mn", "2g", 0, 0, 0.1634], ["Pd", "1c", 0.5, 0.5, 0], ["Pd", "2h", 0.5, 0.5, 0.3179], ["Ag", "1b", 0, 0, 0.5]], "relaxed_in": "r²SCAN", "starting_structure": "a calculated one from the Alexandria database"}, "ground_state": {"method": "r²SCAN", "program": "our DFT code", "energy_above_hull_meV_per_atom": 5, "magnetic_order": "antiferromagnetic"}, "notes_on_the_results": {"notes": ["Within 1.5 eV of the Fermi level the density of states, per eV and atom and averaged over about 0.1 eV, is highest (1.37) at the lower end of that range. Within 1.5 eV of the Fermi level it is lowest (0.14) at +0.85 eV.", "The rest of the states lies in shells that aren't named, such as most elements' outer s, or in no orbital, as between the atoms. At the Fermi level it is so large that the named shells are a poor description. Most metals' empty p shells aren't projected on, so their neighbours' counts and shares take in part of that weight."]}, "run_times": {"this_property": ["Our DFT code, r²SCAN single point with density of states (12 atoms, 324 k-points, 1,536-point k-mesh for the density of states, spin-polarised): 99 s on 16 vCPUs (Intel Xeon)."]}}